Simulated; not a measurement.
{"formula": "Mg2Sn", "space_group": "Fm-3m", "property": "point defect", "of": {"defect": "Sn vacancy"}, "method": {"name": "DD-RSH-CAM supercell at one k-point, with the atoms held where r²SCAN left them after a search in PBEsol, and corrected for its size", "program": "VASP 6.6.1, with our DFT code for the band gap and the permittivities, and pydefect 0.10.1 for the correction", "known_error": "Seven anion vacancies' levels were 0.2 eV from measured ones on average."}, "notes": ["Charges from +4 to +2 were calculated, in a supercell of 48 atoms whose images lie 11.7 Å apart. There, at one mean-value k-point, away from Γ, VASP relaxed six defect structures with PBEsol, and then, with r²SCAN, the best at each charge that the defect held. A relaxation stops, often at its first step in the second functional, once it is predicted to gain under 4 meV more in the first or 8 meV in the second, and that gain is counted. One that runs out of steps may have up to 50 meV left. The size correction (after Kumagai and Oba) uses a static permittivity of 22.", "The values leave out spin–orbit coupling.", "The remaining notes are on the crystal's structure and ground state.", "With spin–orbit coupling a gap in r²SCAN is usually too narrow, so it needn't be nearer the real one than the gap without."], "caution": "Some of these results are doubtful; see the notes after them.", "values": {"host_band_gap_eV": 0.09, "stable_charges": [2, 1, 0], "further_charges_may_be_stable": true, "transition_levels": [{"charges": "+2/+1", "above_valence_band_eV": 0.06, "below_conduction_band_eV": 0.03, "kind": "shallow donor"}, {"charges": "+1/0", "above_valence_band_eV": 0.09, "below_conduction_band_eV": 0.0, "kind": "shallow donor"}]}, "structure": {"cell": {"a": 6.76}, "sites": [["Mg", "8c", 0.25, 0.25, 0.25], ["Sn", "4a", 0, 0, 0]], "relaxed_in": "r²SCAN", "starting_structure": "a measured one from the Crystallography Open Database"}, "ground_state": {"method": "r²SCAN", "program": "our DFT code", "energy_above_hull_meV_per_atom": 0, "magnetic_order": "none"}, "notes_on_the_results": {"notes": ["VASP then ran DD-RSH-CAM on one of the defect's structures and on the perfect cell, with the atoms held. Those are the states that were stable in r²SCAN or might become so, and the hybrid hasn't tested any other charge. The valence-band top is the perfect cell's highest level, moved by r²SCAN's step from its k-point to the true top, and the gap of 0.1 eV is DD-RSH-CAM's by our DFT code. DD-RSH-CAM's share of exact exchange falls from 100% at short range to 7% at long range, which is the inverse of the crystal's electronic permittivity, and is half way between at 0.4 Å.", "As the Fermi level rises through the gap, the defect's charge goes from +2 to +1, then 0. (+2/+1) is shallow: no supercell had that charge, and a hydrogen-like model with a calculated band mass of 0.24 free-electron masses binds it by roughly 0.027 eV. (+1/0) is shallow: no supercell had that charge, and a hydrogen-like model with a calculated band mass of 0.24 free-electron masses binds it by under 0.01 eV. No negative state was found to be stable in the gap.", "Counting from the valence-band top, the study from r²SCAN's energies, in HSE06's gap of 0.2 eV, has (+2/+1) shallow, about 0.027 eV from the conduction-band bottom by a hydrogen-like model; (+1/0) shallow, under 0.01 eV from the conduction-band bottom by a hydrogen-like model.", "At a charge of +2, its 8 nearest Mg (at first 2.93 Å away) move by under 0.05 Å on average.", "No run was made at a charge of +1 and 0, so a deeper state there isn't ruled out. No run was made at a negative charge, since the search stops where PBEsol shows no level of the defect's own for more electrons, so such a state isn't ruled out.", "A shallow level's depth isn't the hybrid's own, since the model takes its mass and permittivity from the study in r²SCAN. The level (+2/+1) lies so near the valence-band top that the charge +2 may not be stable. The level (+1/0) lies so near the valence-band top that the charge +1 may not be stable.", "The remaining notes are on the crystal's structure and ground state.", "In r²SCAN, a gap as narrow as this crystal's is often half the real one, or less."]}, "run_times": {"this_property": ["Our DFT code, r²SCAN DFPT permittivity and Born charges with their ground state (3 atoms, 6×6×6 k-mesh, 11×11×11 k-mesh for the density and further k-points of its own for the field's response): 44 s on 4 vCPUs (Intel Xeon Platinum 8259CL).", "Our DFT code, RPA@r²SCAN dielectric matrix at one q-point with its ground state (3 atoms, 2×2×2 k-mesh, 693 empty bands, 150 eV screening cutoff): 9 s on 4 vCPUs (Intel Xeon).", "Our DFT code, DD-RSH-CAM single point (3 atoms, 6×6×6 k-mesh): 15 s on 16 vCPUs (Intel Xeon).", "Our DFT code, DD-RSH-CAM's screened stand-in single point with band energies (3 atoms, 6×6×6 k-mesh, bands at 2 k-points): 17 s on 16 vCPUs (Intel Xeon).", "Our DFT code, r²SCAN single point (3 atoms, 5×5×5 k-mesh): 3 s on 4 vCPUs (Intel Xeon 6975P-C).", "Our DFT code, HSE06 single point with band energies (3 atoms, 6×6×6 k-mesh, bands at 2 k-points): 15 s on 16 vCPUs (Intel Xeon).", "Our DFT code, r²SCAN single point with band energies (3 atoms, 6×6×6 k-mesh, bands at 4 k-points): 3 s on 4 vCPUs (AMD EPYC).", "Our DFT code, r²SCAN DFPT Γ-point phonons, permittivity and Born charges with their ground state (3 atoms, 6×6×6 k-mesh, 9×9×9 k-mesh for the density and further k-points of its own for the field's response): 38 s on 4 vCPUs (AMD EPYC).", "pydefect, finite-size charge corrections, 8 runs: 2 s each on 4 vCPUs (AMD EPYC), summing to 16 s.", "Its runs, timed or not, include those on the perfect crystal, and the semilocal search for the defect's structures."]}}